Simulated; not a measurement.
{"formula": "Ni2O(SO4)", "space_group": "C2/m", "property": "magnetic ordering temperature, exchange couplings and magnons", "method": {"name": "r²SCAN+U (U = 2.4 eV on Ni) fit to collinear orders' energies, with a classical Monte Carlo", "program": "The DFT code and UppASD 6.0.2", "known_error": "On oxides and fluorides with a U it was mostly too low, and came within a quarter of the measured ordering temperature for 7 of 9 in our first test but only 1 of 11 in a second, where it gave 0.1 to 2 times the measured one, and it was far too high for a ferromagnetic iodide."}, "notes": ["These values belong to the calculated collinear order, which may well not be the real one, and another order would have others.", "The couplings are from the energies of collinear orders, with the relaxed crystal held. 41 runs were made, in cells of up to 32 atoms. The k-meshes have 24 to 48 points.", "The model leaves out anisotropy, which can hold a collinear order against a small gain.", "The Curie–Weiss temperature is much rougher than an ordering temperature, and can have the wrong sign where couplings compete.", "A coupling's neighbours are the number of such pairs that an atom of its first site has, on average.", "With the same couplings, quantum spins S would have mean-field and Curie–Weiss temperatures (S + 1)/S times as large as these classical ones.", "With a U the couplings and magnons may still be too strong. Classical spins order too low, which can hide that in the temperature.", "An element's sites are numbered as they come in the structure.", "The remaining notes are on the crystal's structure and ground state.", "In our tests on oxides of divalent Mn or Ni, the gap in r²SCAN with a U was mostly too narrow, by up to 1.8 eV.", "r²SCAN+U can choose the wrong magnetic order, or give one to a crystal that really has none."], "caution": "Some of these results are doubtful; see the notes after them.", "values": {"neel_temperature_K": null, "mean_field_temperature_K": null, "curie_weiss_temperature_K": 19, "model_keeps_the_order": false, "magnon_bandwidth_meV": null, "mean_spins_with_what_they_induce_μB": {"Ni1": 2.0, "Ni2": 2.0}, "chief_couplings": [{"pair": "Ni2–Ni2", "distance_Å": 2.88, "neighbours": 1, "spins": "parallel", "J_meV": 4.87}, {"pair": "Ni2–Ni2", "distance_Å": 4.96, "neighbours": 1, "spins": "opposed", "J_meV": -0.03}, {"pair": "Ni2–Ni2", "distance_Å": 5.06, "neighbours": 2, "spins": "opposed", "J_meV": -0.23}, {"pair": "Ni2–Ni2", "distance_Å": 5.98, "neighbours": 2, "spins": "parallel", "J_meV": -0.05}, {"pair": "Ni2–Ni2", "distance_Å": 6.32, "neighbours": 2, "spins": "parallel", "J_meV": -1.27}, {"pair": "Ni1–Ni2", "distance_Å": 2.99, "neighbours": 2, "spins": "parallel", "J_meV": 2.68}, {"pair": "Ni1–Ni2", "distance_Å": 3.35, "neighbours": 2, "spins": "parallel", "J_meV": 0.19}, {"pair": "Ni1–Ni2", "distance_Å": 5.38, "neighbours": 2, "spins": "parallel", "J_meV": 0.07}, {"pair": "Ni1–Ni2", "distance_Å": 5.58, "neighbours": 2, "spins": "parallel", "J_meV": 0.04}, {"pair": "Ni1–Ni2", "distance_Å": 6.4, "neighbours": 2, "spins": "opposed", "J_meV": -0.41}, {"pair": "Ni1–Ni1", "distance_Å": 3.16, "neighbours": 2, "spins": "parallel", "J_meV": 0.07}, {"pair": "Ni1–Ni1", "distance_Å": 5.66, "neighbours": 2, "spins": "parallel", "J_meV": -1.06}, {"pair": "Ni1–Ni1", "distance_Å": 6.32, "neighbours": 2, "spins": "parallel", "J_meV": -0.04}]}, "structure": {"cell": {"a": 9.382, "b": 6.318, "c": 7.553, "beta": 119.96}, "sites": [["Ni", "4e", 0.25, 0.25, 0], ["Ni", "4i", 0.0617, 0, 0.217], ["S", "4i", 0.386, 0, 0.7012], ["O", "4i", 0.1545, 0, 0.0391], ["O", "4i", 0.2799, 0, 0.4807], ["O", "4i", 0.2894, 0, 0.8085], ["O", "8j", -0.0044, 0.3103, 0.7651]], "relaxed_in": "r²SCAN+U (U = 2.4 eV on Ni)", "starting_structure": "a calculated one from the Open Quantum Materials Database"}, "ground_state": {"method": "r²SCAN+U", "program": "dft", "energy_above_hull_meV_per_atom": 68, "magnetic_order": "antiferromagnetic"}, "notes_on_the_results": {"notes": ["They are fitted to E = −Σ J e·e over pairs of unit vectors, so a positive J favours parallel spins. There are 24 couplings, out to 7.3 Å, which take in those of longer bonds. Of the couplings, 11 are too small to tell from none, and taken as none. The fit has no separate term for 2 bonds within that reach. The fit misses the energies by 0.02 meV per spin, where those energies span 7.7 meV per spin.", "All of one atom's couplings add up to: Ni1 +4.71, Ni2 +9.50 meV. In such a sum each counts as positive where it favours this order. In the model, parallel spins lie 1.1 meV per spin above this order, with the structure held.", "Cooled in UppASD, the model ends in a spiral or canted state, 1.0 meV per spin below this order. That gain is 22.4% of the cooled state's energy. In that state the Ni1–Ni1 pairs at 5.66 Å that are parallel in this order have a mean cosine of −0.92, and the Ni2–Ni2 pairs at 6.32 Å that are parallel in this order have a mean cosine of −0.95.", "In a classical Monte Carlo (UppASD) the cooled state orders at 16 K, against 38 K in mean field. Since that state isn't the collinear order that was calculated, neither of its temperatures is given as a value."]}, "run_times": {"this_property": ["r²SCAN+U single point, 37 runs (32 atoms, spin-polarised): from 9 s to 41 s (both of those: 30 k-points) on 16 vCPUs, summing to 11 min.", "r²SCAN+U single point, 4 runs (16 atoms, 48 k-points, spin-polarised): 14 to 36 s each on 4 vCPUs (AMD EPYC), summing to 89 s.", "UppASD, classical Heisenberg Monte Carlo temperature scan with the model's ground state (8 spins and 68 couplings per cell, supercells of some thousands of spins): 61 s on 16 vCPUs (AMD EPYC).", "Together these used 3.3 vCPU-hours."]}}